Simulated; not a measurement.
{"formula": "C5H6N4O", "space_group": "P2_1", "property": "relaxed structure and formation energy", "method": {"name": "r²SCAN+rVV10", "program": "dft", "known_error": "On molecular and organic crystals with hydrogen in our tests, none with a Hubbard U, it put 14 formation energies 0.1 eV per atom below their measured enthalpies, and made volumes 5% too small, on average. Its competing phases and elements may have used any of our builds. Put on one zero, their energies agreed within 0.13 meV per atom in nine of ten, but about one magnetic run in fifty ended in another state."}, "notes": ["The hull is built from a list of measured and predicted phases of these elements, in the same method. Most of those were relaxed by a learned potential and then loosely by DFT, which in a few left the potential's cell as it was.", "The formation energy leaves out zero-point energy, which matters with so much hydrogen, and in our tests those of compounds rich in N–H bonds lay 0.06 to 0.19 eV per atom below their measured enthalpies.", "The cohesive energy is relative to free atoms, and not to free molecules.", "An organic compound can lie far above the hull and still keep, since its bonds change only over high barriers.", "The groups are judged by their atoms' distances, and leave out bonds to metals.", "A label such as C1 counts that element's sites, in the structure's order.", "The formation energy is relative to graphite, H₂ molecules, O₂ molecules and N₂ molecules.", "In a crystal of molecules, the gap in r²SCAN+rVV10 was typically 35 to 45% narrower than by G₀W₀ in our tests."], "structure": {"cell": {"a": 3.581, "b": 10.426, "c": 14.849, "beta": 93.48}, "sites": [["C", "2a", 0.007, 0, 0.3507], ["C", "2a", 0.1042, 0.8212, 0.4367], ["C", "2a", 0.1345, 0.2496, 0.9344], ["C", "2a", 0.1569, 0.1734, 0.011], ["C", "2a", 0.1631, 0.558, 0.7323], ["C", "2a", 0.1877, 0.0731, 0.4194], ["C", "2a", 0.2681, 0.8947, 0.5062], ["C", "2a", 0.391, 0.0901, 0.8534], ["C", "2a", 0.4138, 0.0134, 0.9311], ["C", "2a", 0.4789, 0.5455, 0.2336], ["H", "2a", 0.0191, 0.3461, 0.9357], ["H", "2a", 0.0578, 0.3182, 0.3035], ["H", "2a", 0.0564, 0.2063, 0.0745], ["H", "2a", 0.0775, 0.7179, 0.4434], ["H", "2a", 0.2288, 0.1753, 0.4105], ["H", "2a", 0.2717, 0.3831, 0.7902], ["H", "2a", 0.3183, 0.2028, 0.7001], ["H", "2a", 0.3669, 0.8531, 0.5702], ["H", "2a", 0.4368, 0.5156, 0.8533], ["H", "2a", 0.4792, 0.8051, 0.8046], ["H", "2a", 0.5049, 0.5846, 0.3678], ["H", "2a", 0.4705, 0.4174, 0.0707], ["O", "2a", 0.1929, 0.4006, 0.3165], ["O", "2a", 0.3664, 0.7193, 0.8176], ["N", "2a", 0.0285, 0.3731, 0.6407], ["N", "2a", 0.1914, 0.6827, 0.7349], ["N", "2a", 0.2516, 0.2087, 0.8557], ["N", "2a", 0.299, 0.0544, 0.0093], ["N", "2a", 0.2937, 0.4794, 0.7981], ["N", "2a", 0.3149, 0.0213, 0.497], ["N", "2a", 0.3152, 0.4338, 0.2321], ["N", "2a", 0.4769, 0.1229, 0.6946]], "relaxed_in": "r²SCAN+rVV10", "before_relaxation": {"source": "a measured one from the Crystallography Open Database", "space_group": "P2_1", "cell": {"a": 3.78, "b": 10.572, "c": 15.039, "beta": 94.25}, "sites": [["C", "2a", 0.006, 0, 0.3504], ["C", "2a", 0.1059, 0.8268, 0.4373], ["C", "2a", 0.1364, 0.2395, 0.9341], ["C", "2a", 0.1532, 0.1644, 0.0083], ["C", "2a", 0.1636, 0.5568, 0.7326], ["C", "2a", 0.1877, 0.0727, 0.4162], ["C", "2a", 0.2719, 0.9002, 0.5035], ["C", "2a", 0.3881, 0.0858, 0.8546], ["C", "2a", 0.4059, 0.0098, 0.9304], ["C", "2a", 0.4787, 0.5424, 0.2306], ["H", "2a", 0.0401, 0.3201, 0.9379], ["H", "2a", 0.065, 0.3242, 0.3001], ["H", "2a", 0.0679, 0.1953, 0.0605], ["H", "2a", 0.0899, 0.7401, 0.4464], ["H", "2a", 0.2187, 0.1586, 0.4058], ["H", "2a", 0.26, 0.3882, 0.7875], ["H", "2a", 0.351, 0.1872, 0.7041], ["H", "2a", 0.3539, 0.8622, 0.5569], ["H", "2a", 0.413, 0.5122, 0.8462], ["H", "2a", 0.45, 0.7922, 0.8089], ["H", "2a", 0.48, 0.5902, 0.3552], ["H", "2a", 0.4968, 0.4293, 0.073], ["O", "2a", 0.2059, 0.4022, 0.3129], ["O", "2a", 0.3532, 0.7142, 0.8195], ["N", "2a", 0.033, 0.3752, 0.6395], ["N", "2a", 0.1803, 0.6782, 0.7358], ["N", "2a", 0.2528, 0.2022, 0.8563], ["N", "2a", 0.289, 0.0477, 0.0077], ["N", "2a", 0.2977, 0.4773, 0.7964], ["N", "2a", 0.3182, 0.0243, 0.4932], ["N", "2a", 0.327, 0.4333, 0.2284], ["N", "2a", 0.4841, 0.1205, 0.6984]]}}, "values": {"formation_energy_eV_per_atom": -0.066, "energy_above_hull_meV_per_atom": 293, "cohesive_energy_eV_per_atom": 4.73, "band_gap_eV": 2.24, "gap_is_direct": false, "least_direct_gap_eV": 2.34, "density_g_per_cm3": 1.66, "volume_Å3_per_atom": 8.65, "magnetic_order": "none", "covalent_groups_of_non_metals_per_formula_unit": {"C5H6N4O": 1}, "dimensions_of_bonding": 0, "is_polar": true, "nearest_neighbours_Å": {"H–O": 1.0, "H–N": 1.01, "C–H": 1.08, "C–N": 1.3}, "neighbours": {"C1 and C8": "1 N at 1.33 to 1.34 Å and 2 C at 1.40 to 1.47 Å", "C2, C3, C4, C6, C7 and C9": "1 H at 1.08 to 1.09 Å, 1 N at 1.33 to 1.34 Å and 1 C at 1.39 to 1.40 Å (N–C–C 121 to 122°)", "C5 and C10": "2 N at 1.30 to 1.34 Å and 1 C at 1.47 Å", "H1, H3, H4, H5, H8 and H12": "1 C at 1.08 to 1.09 Å", "H2 and H10": "1 O at 1.00 to 1.01 Å, facing 1 N at 1.64 to 1.75 Å (O–H···N 171 to 172°)", "H6, H7, H9 and H11": "1 N at 1.01 to 1.02 Å, facing 1 N at 2.07 to 2.23 Å (N–H···N 145 to 166°)", "O1 and O2": "1 H at 1.00 to 1.01 Å and 1 N at 1.40 Å", "N1, N3, N4 and N6": "2 C at 1.33 to 1.34 Å (117° apart)", "N2 and N7": "1 C at 1.30 Å and 1 O at 1.40 Å (C–N–O 109 to 112°)", "N5 and N8": "2 H at 1.01 to 1.02 Å (118 to 120° apart) and 1 C at 1.34 Å"}, "lowest_mixture_of_other_formulas": [{"formula": "C3H6N6", "space_group": "P2_1/c", "share_of_atoms": 0.469, "formation_energy_eV_per_atom": -0.23}, {"formula": "NH4CH2O2N", "space_group": "Ibam", "share_of_atoms": 0.344, "formation_energy_eV_per_atom": -0.731, "structure_is_from": "the Materials Project"}, {"formula": "C", "share_of_atoms": 0.188}], "energy_above_that_mixture_meV_per_atom": 293}, "measured": ["Measured at 295 K: a = 3.780 Å, b = 10.572 Å, c = 15.039 Å and β = 94.25° (Chylewska et al., RSC Advances, 2016; COD 7225753). The relaxed volume is 7.7% smaller. In the measured cell, the relaxed fractional coordinates put every atom but H within 0.10 Å of its measured place, and every H within 0.27 Å. A measured place of H is often rough, above all where it was found with X-rays, which hardly see H and put it too near the atom that it is bonded to.", "Measured: volume 9.37 Å³/atom (295 K, diffraction)."], "notes_on_the_results": {"notes": ["DFT reaches this structure both by itself and after a learned potential has taken the relaxation's first steps. No distortion of lower symmetry was looked for, except any that an order of spins or orbitals brings, so the crystal may be unstable against one.", "Its volume ends 8% smaller than in the measured structure from which it began. The calculation leaves out thermal and zero-point expansion.", "The strongest bonds, judged by their lengths, form separate C₅H₆ON₄ groups, and the shortest contact between those is H–N at 1.64 Å. Between atoms other than H it is O–N at 2.64 Å.", "Another structure of this formula, a measured one (COD 2239991) in space group P2_1/c, made of separate C₅H₆ON₄ molecules whose atoms are bonded differently, lies 11 meV per atom below the crystal. That structure has a formation energy of −0.077 eV per atom and 8.8 Å³ per atom, and is listed with 64 atoms in its primitive cell. On its own mesh of k-points, that structure's gap is 2.5 eV in r²SCAN+rVV10.", "The relaxed crystal is itself among the listed phases, and the Materials Project or the COD lists a sample in its space group.", "No moments survive from a start with parallel spins.", "The band gap is indirect, from Γ to the zone-boundary point k = (0.5, 0, 0). The least direct gap lies at the zone-boundary point k = (0.5, 0, 0). Here k is in the reciprocal axes of the conventional cell."]}, "run_times": {"relaxation_and_ground_state": ["The learned potential PET-MAD, first guess at the structure, which DFT may not use (64 atoms): 64 s on 4 vCPUs (AMD EPYC).", "r²SCAN+rVV10 single point, 2 runs (64 atoms, 20 k-points, spin-polarised): 18 to 37 s each on 16 vCPUs.", "r²SCAN+rVV10 relaxation, 5 runs (64 atoms): from 14 s (12 k-points, 7 steps) to 43 s (12 k-points, 11 steps) on 16 vCPUs, summing to 2.0 min.", "r²SCAN+rVV10 single point with band energies, 3 runs (64 atoms, 20 k-points): from 15 s (bands at 20 k-points) to 66 s (bands at 63 k-points) on 16 vCPUs, summing to 1.8 min.", "Together these used 81 vCPU-minutes."]}}